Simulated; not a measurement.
{"step": "CHCCHCHCO* → CHCHCCH* + CO*", "face": "Ir(100)", "about": "Part of a network of reactions for the thermal atomic layer deposition of Ir on itself. The slab was cut from the crystal at rev-vdW-DF2's lattice (a = 3.859 Å), and is 7.7 Å thick, with its lowest 60% of atoms held. In rev-vdW-DF2 its surface energy is 22% above that of the lowest face that was tried, (111). In rev-vdW-DF2's tests of this slab with Cl, CO and an adatom, a finer k-mesh than the energies' moved an energy of adsorption by up to 0.009 eV (0.5%), a wider cell (where the site was the same) by 0.02 eV (0.9%), and more held layers by 0.06 eV (3.3%), where the percentages are of those energies' mean size. This face is as it was cut. A real clean Ir(100) takes on a denser, nearly hexagonal top layer, which many adsorbates undo, and which wasn't calculated.", "method": "Plane-wave PAW DFT in our DFT code. rev-vdW-DF2 made the structures and vibrations, from starts that learned potentials proposed, and r²SCAN+rVV10, optB88-vdW and RPBE are single points on those structures. optB88-vdW is close kin to rev-vdW-DF2, so their agreement shows little, and RPBE has no dispersion, so it binds large fragments too weakly. A star marks what is adsorbed. Each fragment is alone in its cell on a clean face, where a film that grows is crowded and rough. Energies are electronic, with no zero-point energy unless they say so. The slab is Ir80, with its lowest 48 atoms held, in a cell of 1.19 nm² by 25 Å, with a dipole correction. Its k-mesh is 2×2 shifted for structures and 3×3 shifted for energies, which are extrapolated from a Gaussian smearing of 0.2 eV. Each energy had a search for lower electronic states. rev-vdW-DF2's also tested for a magnet, and the other methods have spin only where it found one. Wavenumbers are with the slab held still, so by the reduced mass the stretch of a bond to one of its atoms is too low, by up to about half where that atom is much the lighter. Reactants and products are each at their lowest found, and apart, from runs that aren't among those timed here. Atoms count as bonded within 1.22 times the sum of their covalent radii plus 0.1 Å, and hollows of different stacking aren't told apart.", "search": "The learned potential PET-MAD began 18 scans and 40 guesses with the bonds half made, and refined the lowest, which it also tried at 24 other places. Another learned potential climbed from 32 copies of the lowest tops. DFT tried 2 of the lowest paths, and a lower one may exist. Moves between sites and conformers are taken to be faster than the step. One calculator jumped between all these structures, which is the likely cause of any warning on its trajectory's energy.", "known_errors": ["Against 15 barriers of small molecules on Ru, Rh, Ir and NiAl, derived from measurements (three are those of functionals that match molecular beams, one of them RPBE), the mean absolute error was 0.41 eV (46% of the mean size) in rev-vdW-DF2, 0.50 (55%) in r²SCAN+rVV10, 0.35 (39%) in optB88-vdW and 0.16 (18%) in RPBE. On average rev-vdW-DF2 put the 7 from the gas 0.56 eV (77%) too low, the 5 splittings on the surface 0.29 eV (31%) too low and the 3 recombinations 0.28 eV (22%) too high. In rev-vdW-DF2, 29 differences between them of over 0.2 eV (0.87 on average) were 58% off, and 86% had the right sign. So rev-vdW-DF2 missed our pass mark (0.2 eV and 25%, with differences under 50% off and 85% right in sign). RPBE met it. Trends between faces are barely tested. No measured case had a halogen, a precursor or a large ligand, or was on Mo or a silicide.", "A random 162 steps were searched again on PET-MAD alone, about three times as hard and from another seed. In rev-vdW-DF2 its top was over 0.1 eV lower (about 14% of a typical barrier) in 24, and that much higher in 11. Only 10 of the lower ones were converged saddles that lead to the products, and those were at most 0.5 eV lower.", "As a test of the program alone, VASP made r²SCAN+rVV10 single points on the same structures for 1099 steps of smaller fragments without spin. Its barriers differed from our DFT code's by a mean 0.004 eV (0.6% of their mean size), and by at most 0.03."], "outcome": "The top is a saddle that was converged on DFT's forces, with a negative curvature along its mode. DFT relaxations from its two sides gave the structures before and after it. Those could stop at 0.05 eV/Å, so either may be a shelf and no true minimum.", "top_above_the_reactants_eV": {"rev-vdW-DF2": 0.35, "r²SCAN+rVV10": 0.3, "optB88-vdW": 0.37, "RPBE": 0.34, "range": "0.07 eV, 21% of their mean size (0.07 eV without RPBE)"}, "reaction_energy_eV": {"rev-vdW-DF2": -0.88, "r²SCAN+rVV10": -1.03, "optB88-vdW": -0.89, "RPBE": -0.98, "range": "0.15 eV, 16% of their mean size (0.15 eV without RPBE)", "signs": "agree"}, "rates": {"about": "By transition-state theory, at kT/h over the highest in free energy of the top and the two sides, with no tunnelling, diffusion or count of equivalent paths. Where two fragments meet, a constant is per site, and is to be multiplied by both coverages. The adsorbate's atoms vibrate harmonically on a rigid slab, with imaginary modes and those under 50 cm⁻¹ raised to that, which understates the entropy of what is loosely bound.", "°C": [200, 300, 400], "forward": {"rev-vdW-DF2_zero_point_change_to_the_top_eV": -0.06, "rev-vdW-DF2_prefactor_over_the_top_at_300_°C_per_s": "9.6e+12", "log10_rate_constant_per_s": {"rev-vdW-DF2": [9.8, 10.4, 10.8], "r²SCAN+rVV10": [10.4, 10.9, 11.2], "optB88-vdW": [9.5, 10.2, 10.7], "RPBE": [9.9, 10.5, 10.9], "range": [0.9, 0.7, 0.5], "range_without_RPBE": [0.9, 0.7, 0.5]}}, "backward": {"rev-vdW-DF2_zero_point_change_to_the_top_eV": -0.01, "rev-vdW-DF2_prefactor_over_the_top_at_300_°C_per_s": "1.7e+12", "log10_rate_constant_per_s": {"rev-vdW-DF2": [-0.7, 1.5, 3.1], "r²SCAN+rVV10": [-1.7, 0.7, 2.4], "optB88-vdW": [-1.1, 1.3, 2.9], "RPBE": [-1.7, 0.7, 2.4], "range": [1.0, 0.8, 0.7], "range_without_RPBE": [1.0, 0.8, 0.7]}}}, "in_rev-vdW-DF2": {"apart": {"CHCCHCHCO*": "C to 2 Ir (×2); C to 1 Ir (×3)", "CHCHCCH*": "C to 2 Ir (×3); C to 1 Ir", "CO*": "C to 1 Ir"}, "along_the_path": {"before": {"eV_against_the_top_on_the_structures_mesh": -0.37, "parting_C6–C8_Å": 1.52, "bonded": "C to 2 Ir (×2); C to 1 Ir (×3)"}, "top": {"eV_against_the_top_on_the_structures_mesh": 0.0, "parting_C6–C8_Å": 1.73, "bonded": "C to 2 Ir (×3); C to 1 Ir (×2)"}, "after": {"eV_against_the_top_on_the_structures_mesh": -1.18, "parting_C6–C8_Å": 3.02, "bonded": "C to 2 Ir (×4); C to 1 Ir"}}, "at_the_top": {"bonds_to_the_slab_Å": {"C1–Ir(s)": [2.13, 2.14], "C3–Ir(s)": [2.01, 2.14], "C4–Ir(s)": [2.21], "C6–Ir(s)": [2.15, 2.41], "C8–Ir(s)": [1.91]}, "own_bonds_Å": {"C1–H2": 1.1, "C1–C3": 1.47, "C3–C4": 1.44, "C4–H5": 1.1, "C4–C6": 1.5, "C6–H7": 1.1, "C6–C8": 1.73, "C8–O9": 1.18}, "bader_charge_e": -0.63, "bader_charges_e": {"C1": -0.22, "H2": 0.08, "C3": -0.23, "C4": -0.06, "H5": 0.08, "C6": -0.2, "H7": 0.09, "C8": 0.91, "O9": -1.07}, "work_function_eV": {"clean": 5.81, "with_it": 5.41}, "d_band_centre_of_the_bonded_atoms_when_clean_eV": -2.02, "largest_move_of_a_slab_atom_Å": 0.19, "wavenumbers_cm-1": "347i 69 142 233 300 341 381 413 446 472 498 576 593 621 729 834 900 939 1020 1067 1142 1190 1325 1822 2978 2985 3017", "structure_Å": "C1 0.00 0.00 1.53; H2 0.03 -0.48 2.51; C3 -0.09 1.46 1.43; C4 0.65 2.55 2.00; H5 1.34 2.37 2.84; C6 0.29 3.99 1.79; H7 0.66 4.68 2.56; C8 -1.40 4.22 2.05; O9 -1.92 4.11 3.10; Ir(s) -1.32 -0.82 0.08; Ir(s) 1.36 -0.81 0.09; Ir(s) -1.46 1.85 0.01; Ir(s) 1.49 1.92 0.06; Ir(s) -1.40 4.62 0.18; Ir(s) 1.41 4.61 0.06"}}, "run_times": ["a search for a fragment's poses with the learned potential PET-MAD (89 atoms): 711 s on 16 vCPUs (Intel Xeon).", "a search for a step's saddles with the learned potential PET-MAD (89 atoms): 618 s on 16 vCPUs (AMD EPYC).", "rev-vdW-DF2 search for a saddle and its ends in our DFT code, with the learned potential PET-MAD choosing the steps (89 atoms): 658 s on 16 vCPUs (AMD EPYC).", "rev-vdW-DF2 relaxation of a slab in our DFT code (80 atoms): 58 s on 16 vCPUs (Intel Xeon).", "rev-vdW-DF2 single point on a slab in our DFT code, with a search for lower electronic states, 3 runs (80 to 89 atoms): 29 to 641 s each on 16 vCPUs (AMD EPYC, Intel Xeon).", "r²SCAN+rVV10 single point on a slab in our DFT code, with a search for lower electronic states, 2 runs (80 to 89 atoms): 193 to 268 s each on 16 vCPUs (AMD EPYC).", "optB88-vdW single point on a slab in our DFT code, with a search for lower electronic states, 2 runs (80 to 89 atoms): 49 to 101 s each on 16 vCPUs (AMD EPYC).", "RPBE single point on a slab in our DFT code, with a search for lower electronic states, 2 runs (80 to 89 atoms): 56 to 78 s each on 16 vCPUs (AMD EPYC).", "searches for saddles and their ends with a learned potential, and not DFT (89 atoms): 21 s on one shared H100.", "rev-vdW-DF2 force constants of an adsorbate by finite differences in our DFT code, 2 runs (89 atoms): 847 to 915 s each on 16 vCPUs (AMD EPYC, Intel Xeon)."]}